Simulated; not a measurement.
{"formula": "InNbOCl4", "space_group": "C2", "property": "electric field gradients and quadrupole couplings", "method": {"name": "r²SCAN+rVV10", "program": "dft", "known_error": "In our tests on 74 crystals, 83 quadrupole couplings of various elements lay typically 10% from the measured ones, and within 25% four times in five, though small ones can be far off."}, "notes": ["The gradients are for atoms at rest. Vzz is the tensor's principal value of largest size. A coupling is the size of eQVzz/h, for the isotope's tabulated quadrupole moment Q (Stone, IAEA, INDC(NDS)-0833, 2021). A site's number counts its element's sites in the structure's order.", "Spin–orbit coupling is left out, which can move the gradients at and beside In. In our tests it moved some heavy elements' by next to nothing, and Bi's in Bi₂Se₃ by over half.", "The remaining notes are on the crystal's structure and ground state.", "The gap of a halide in r²SCAN+rVV10 is typically 25 to 35% too narrow, by our tests."], "caution": "Some of these results are doubtful; see the notes after them.", "structure": {"cell": {"a": 12.034, "b": 3.962, "c": 7.314, "beta": 108.58}, "sites": [["In", "2a", 0, 0, 0], ["Nb", "2b", 0, 0.4936, 0.5], ["O", "2b", 0, 0.0482, 0.5], ["Cl", "4c", 0.1424, 0.5586, 0.337], ["Cl", "4c", 0.149, 0.5604, 0.8075]], "relaxed_in": "r²SCAN+rVV10", "starting_structure": "a calculated one from the Alexandria database"}, "values": {"sites": {"In": {"Vzz_1e21_V_per_m2": -1.02, "asymmetry": 0.95, "isotope": "115In", "quadrupole_coupling_size_MHz": 19.0, "highest_NQR_line_MHz": 2.91}, "Nb": {"Vzz_1e21_V_per_m2": -13.2, "asymmetry": 0.13, "isotope": "93Nb", "quadrupole_coupling_size_MHz": 102, "highest_NQR_line_MHz": 17.0}, "O": {"Vzz_1e21_V_per_m2": -1.85, "asymmetry": 0.14, "isotope": "17O", "quadrupole_coupling_size_MHz": 1.14, "highest_NQR_line_MHz": 0.341}, "Cl1": {"Vzz_1e21_V_per_m2": 6.72, "asymmetry": 0.72, "Vzz_axis": "towards a neighbouring Nb", "isotope": "35Cl", "quadrupole_coupling_size_MHz": 13.3, "highest_NQR_line_MHz": 7.19}, "Cl2": {"Vzz_1e21_V_per_m2": 7.17, "asymmetry": 0.67, "Vzz_axis": "towards a neighbouring Nb", "isotope": "35Cl", "quadrupole_coupling_size_MHz": 14.2, "highest_NQR_line_MHz": 7.6}}}, "ground_state": {"method": "r²SCAN+rVV10", "program": "dft", "energy_above_hull_meV_per_atom": 66, "magnetic_order": "none"}, "notes_on_the_results": {"notes": ["By Löwdin's projections, Cl1's p orbital along the axis of Vzz holds 1.71 electrons, and the two across it 1.81 each on average; Cl2's p orbital along the axis of Vzz holds 1.71 electrons, and the two across it 1.82 each on average. These counts move charge from anions to cations, so they compare only between sites with like neighbours, and to about 0.03 electron. In our tests an imbalance of under 0.2 electron followed the gradient poorly.", "Where the asymmetry is near 1, Vzz's sign and axis say little."]}, "run_times": {"this_property": ["r²SCAN+rVV10 single point with electric field gradients (7 atoms, 240 k-points): 37 s on 4 vCPUs (Intel Xeon).", "r²SCAN+rVV10 single point (7 atoms, 240 k-points): 49 s on 4 vCPUs (Intel Xeon).", "Together these used 5.7 vCPU-minutes."]}}